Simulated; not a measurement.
{"formula": "Ba3CdTa2O9", "space_group": "P-3m1", "property": "Seebeck coefficient against doping and temperature", "of": {"carriers": "holes"}, "method": {"name": "Boltzmann equation at a constant relaxation time, on HSE06's bands with spin–orbit coupling, as our own script fitted them to its levels and r²SCAN's", "program": "The DFT code and BoltzTraP2 26.3.1", "known_error": "In our only tests with gaps over 1 eV in r²SCAN, on three oxides and TiCoSb, whose gaps reach 2.2 eV, it fell short of all 14 measured coefficients, typically by a third."}, "notes": ["BoltzTraP2 interpolated the bands from 131 k-points that symmetry leaves distinct, and misses further points near the edges by about 3 meV.", "Each mass is that of one parabolic band with as many holes and the same conductivity or Seebeck coefficient.", "The values without an axis are for grains of all orientations side by side.", "While one sign of carrier conducts, the coefficient depends on how the relaxation time changes with energy, and not on its length. The second set of values has scattering in proportion to the density of states, which in doped crystals missed measurements by more, nearly always falling short, and sometimes had the wrong sign.", "Doping only moves the Fermi level in the static crystal's bands, which is crude at 10²¹ per cm³. Phonon drag and polarons are left out, and whether the crystal can be so doped or so heated isn't calculated.", "The remaining notes are on the crystal's structure and ground state.", "In a wide-gap oxide of Ti, V, Nb, Ta, Mo or W, the gap in r²SCAN is typically 0 to 15% below the measured edge of absorption, by our tests.", "With spin–orbit coupling a gap in r²SCAN is usually too narrow, so it needn't be nearer the real one than the gap without."], "caution": "Some of these results are doubtful; see the notes after them.", "values": {"net_doping_per_cm3": [1e+18, 1e+19, 1e+20, 1e+21], "seebeck_coefficient_microvolt_per_K": {"300 K": [707, 510, 327, 165], "600 K": [821, 623, 426, 233], "900 K": [859, 661, 463, 266]}, "seebeck_coefficient_with_scattering_by_density_of_states_microvolt_per_K": {"300 K": [480, 285, 114, 48], "600 K": [670, 472, 279, 124], "900 K": [762, 564, 367, 186]}, "seebeck_coefficient_by_axis_microvolt_per_K": {"a": {"300 K": [701, 506, 324, 166], "600 K": [822, 623, 426, 234], "900 K": [861, 662, 464, 267]}, "c": {"300 K": [719, 522, 333, 163], "600 K": [820, 622, 424, 231], "900 K": [856, 658, 460, 262]}}, "conductivity_over_relaxation_time_1e18_per_ohm_m_s": {"300 K": [0.022, 0.22, 2.1, 18], "600 K": [0.015, 0.15, 1.5, 14], "900 K": [0.012, 0.12, 1.2, 11]}, "conductivity_over_relaxation_time_by_axis_1e18_per_ohm_m_s": {"a": {"300 K": [0.023, 0.23, 2.2, 18], "600 K": [0.016, 0.16, 1.5, 14], "900 K": [0.012, 0.12, 1.2, 12]}, "c": {"300 K": [0.02, 0.2, 2.0, 17], "600 K": [0.014, 0.14, 1.4, 13], "900 K": [0.011, 0.11, 1.1, 10]}}, "fermi_level_below_the_valence_band_top_eV": {"300 K": [-0.11, -0.05, 0.01, 0.08], "600 K": [-0.33, -0.21, -0.09, 0.03], "900 K": [-0.58, -0.4, -0.22, -0.03]}, "conductivity_mass_in_electron_masses": {"300 K": [1.3, 1.3, 1.3, 1.6], "600 K": [1.9, 1.9, 1.9, 2.0], "900 K": [2.4, 2.4, 2.4, 2.5]}, "seebeck_mass_in_electron_masses": {"300 K": [5.2, 5.3, 5.9, 7.0], "600 K": [6.3, 6.3, 6.4, 6.4], "900 K": [5.7, 5.7, 5.7, 5.5]}, "highest_power_factor_over_relaxation_time_1e10_W_per_m_K2_s": {"300 K": 49, "600 K": 76, "900 K": 79}, "doping_at_that_power_factor_per_cm3": {"300 K": 1e+21, "600 K": 1e+21, "900 K": 1e+21}, "seebeck_coefficient_at_that_power_factor_microvolt_per_K": {"300 K": 165, "600 K": 233, "900 K": 266}, "gap_of_these_bands_eV": 4.99}, "structure": {"cell": {"a": 5.885, "c": 7.273}, "sites": [["Ba", "1a", 0, 0, 0], ["Ba", "2d", "1/3", "2/3", 0.3369], ["Cd", "1b", 0, 0, 0.5], ["Ta", "2d", "1/3", "2/3", 0.832], ["O", "3e", 0.5, 0, 0], ["O", "6i", 0.1767, 0.8233, 0.6864]], "relaxed_in": "r²SCAN", "starting_structure": "a calculated one from the Materials Project"}, "ground_state": {"method": "r²SCAN", "program": "dft", "energy_above_hull_meV_per_atom": 0, "magnetic_order": "none"}, "notes_on_the_results": {"notes": ["The bands are r²SCAN's, corrected by a fit to HSE06's own levels at 36 k-points. Near the edges the fit misses a point that is left out of it by about 3 meV, on average.", "The bands have a gap of 4.99 eV, against a gap of 3.96 eV in r²SCAN with spin–orbit coupling.", "Within 0.3 eV of their top, the valence bands have maxima at A (one valley), at a point near k = (0.31, 0, 0.15) (6 valleys, 0.05 eV lower), at A (one valley, shared by 2 bands, 0.07 eV lower), at A (one valley, 0.09 eV lower) and further off at other points. Here k is in the reciprocal axes of the conventional cell. Valleys with a barrier of under 15 meV between them count as one.", "The highest power factor is sought among the dopings of 10¹⁷ to 10²¹ per cm³ that give the coefficient the carriers' own sign, and leave the Fermi level within 0.5 eV of the gap. At 300, 600 and 900 K it is still rising at one of those limits."]}, "run_times": {"this_property": ["r²SCAN+SOC single point with band energies, 5 runs (15 atoms, 4×4×4 k-mesh): from 8 s (bands at 4 k-points) to 30 s (bands at 31 k-points) on 16 vCPUs (Intel Xeon), summing to 93 s.", "Gaussian-process model of a hybrid's correction to the bands, 3 runs: 1 to 2 s each on 4 vCPUs (AMD EPYC), summing to 4 s.", "HSE06+SOC single point with band energies, 2 runs (15 atoms, 18 k-points, light settings): 2.4 min (bands at 12 k-points) and 2.6 min (bands at 18 k-points) on 16 vCPUs (Intel Xeon).", "BoltzTraP2, band interpolation and Boltzmann transport (15 atoms, 14 bands, 131 irreducible k-points): 5 s on 4 vCPUs (AMD EPYC).", "BoltzTraP2, band interpolation and search for valleys (15 atoms, 14 bands, 131 irreducible k-points): 2 s on 4 vCPUs (AMD EPYC).", "Together these used 1.7 vCPU-hours."]}}